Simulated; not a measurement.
{"formula": "Ag6ZnIn2", "space_group": "P4_2/mnm", "property": "electric field gradients and quadrupole couplings", "method": {"name": "r²SCAN", "program": "dft", "known_error": "In our tests on 74 crystals, 83 quadrupole couplings of various elements lay typically 10% from the measured ones, and within 25% four times in five, though small ones can be far off."}, "notes": ["The gradients are for atoms at rest. Vzz is the tensor's principal value of largest size. A coupling is the size of eQVzz/h, for the isotope's tabulated quadrupole moment Q (Stone, IAEA, INDC(NDS)-0833, 2021). A site's number counts its element's sites in the structure's order.", "Spin–orbit coupling is left out, which can move the gradients at and beside In. In our tests it moved some heavy elements' by next to nothing, and Bi's in Bi₂Se₃ by over half."], "caution": "Some of these results are doubtful; see the notes after them.", "values": {"sites": {"Ag1": {"Vzz_1e21_V_per_m2": 1.73, "asymmetry": 0.62}, "Ag2": {"Vzz_1e21_V_per_m2": null}, "Zn": {"Vzz_1e21_V_per_m2": 1.03, "asymmetry": 0.77, "isotope": "67Zn", "quadrupole_coupling_size_MHz": 3.04, "highest_NQR_line_MHz": 0.836}, "In": {"Vzz_1e21_V_per_m2": -2.61, "asymmetry": 0.38, "Vzz_axis": "at right angles to c", "isotope": "115In", "quadrupole_coupling_size_MHz": 48.7, "highest_NQR_line_MHz": 8.03}}}, "structure": {"cell": {"a": 8.815, "c": 4.158}, "sites": [["Ag", "4f", 0.3437, 0.3437, 0], ["Ag", "8i", 0.0026, 0.3322, 0], ["Zn", "2a", 0, 0, 0], ["In", "4g", 0.3269, 0.6731, 0]], "relaxed_in": "r²SCAN", "starting_structure": "a calculated one from the Alexandria database"}, "ground_state": {"method": "r²SCAN", "program": "dft", "energy_above_hull_meV_per_atom": 27, "magnetic_order": "none"}, "notes_on_the_results": {"notes": ["In 10²¹ V/m², Vzz comes out as +1.15 (asymmetry 0.49) at Ag2. That isn't given as a value, since it changes much with the k-points.", "By Löwdin's projections, In's p orbital along the axis of Vzz holds 0.99 electrons, and the two across it 0.95 each on average. These counts move charge from anions to cations, so they compare only between sites with like neighbours, and to about 0.03 electron. In our tests an imbalance of under 0.2 electron followed the gradient poorly.", "At Ag1 and Zn, a coarser mesh of k-points may change the gradient by up to a quarter, or by 0.04 × 10²¹ V/m² where it is small."]}, "run_times": {"this_property": ["r²SCAN single point with electric field gradients (18 atoms, 550 k-points): 17 s on 16 vCPUs (AMD EPYC).", "r²SCAN single point with electric field gradients (18 atoms, 256 k-points): 40 s on 4 vCPUs (AMD EPYC).", "r²SCAN single point (18 atoms, 256 k-points): 55 s on 4 vCPUs (AMD EPYC).", "Together these used 11 vCPU-minutes."]}}